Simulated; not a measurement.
{"formula": "Hf2TaFe3", "space_group": "P4/mmm", "property": "plasma frequency and Fermi velocity", "method": {"name": "r²SCAN", "program": "The DFT code and BoltzTraP2 26.3.1", "known_error": "In our tests on 28 metals, its plasma frequencies missed the measured ones by 13% in the median and were mostly too high, most of all in the magnets Fe and FeSn, at 1.7 and 2.6 times the measured."}, "notes": ["BoltzTraP2 interpolated the bands from 504 irreducible k-points. The sums over the Fermi surface are at 300 K, without spin–orbit coupling, averaged over magnetic domains. The plasma frequency is Drude's, unscreened. All electrons are taken to have one mean free path λ, which isn't calculated. Correlations that make electrons heavier are left out.", "These are the figures of the magnetic order that is given, and can change much with that order.", "The remaining notes are on the crystal's structure and ground state.", "r²SCAN puts the magnetic metals Cr, Fe and Co too low in energy beside many of their compounds, so one that has been made can seem unstable, most of all where that element is among its competing phases.", "r²SCAN can give a metal moments that are too large, or that the real one lacks, and can choose the wrong order."], "caution": "The crystal's structure or ground state is in some doubt; see the notes after the results.", "values": {"plasma_frequency_eV": 3.28, "rms_fermi_velocity_1e5_m_per_s": 3.64, "resistivity_times_mean_free_path_1e-16_ohm_m2": 17.8, "lowest_plasma_frequency_eV": 3.2, "highest_plasma_frequency_eV": 3.44, "resistivity_times_mean_free_path_along_best_axis_1e-16_ohm_m2": 16.5, "resistivity_times_mean_free_path_along_worst_axis_1e-16_ohm_m2": 18.6}, "structure": {"cell": {"a": 3.096, "c": 9.44}, "sites": [["Hf", "2g", 0, 0, 0.3328], ["Ta", "1a", 0, 0, 0], ["Fe", "1d", 0.5, 0.5, 0.5], ["Fe", "2h", 0.5, 0.5, 0.156]], "relaxed_in": "r²SCAN", "starting_structure": "a calculated one from the Alexandria database"}, "ground_state": {"method": "r²SCAN", "program": "dft", "energy_above_hull_meV_per_atom": 87, "magnetic_order": "antiferromagnetic"}, "notes_on_the_results": {"notes": ["The plasma frequency is 3.20 eV in the ab plane and 3.44 along c, with a root mean square of 3.28. On their own k-mesh, these sums have 0.47 states per eV and atom at the Fermi level.", "The resistivity times λ is 18.6 × 10⁻¹⁶ Ω m² in the ab plane and 16.5 along c, with a harmonic mean of 17.8.", "The remaining notes are on the crystal's structure and ground state.", "In its magnetic order, a distortion strains the crystal by up to 1.0%, which is averaged out in the structure that is given."]}, "run_times": {"this_property": ["r²SCAN single point with band energies, 5 runs (12 atoms, 512 k-points, spin-polarised): from 53 s (bands at 320 k-points) to 3.2 min (bands at 204 k-points) on 16 vCPUs, summing to 9.4 min.", "BoltzTraP2, band interpolation and Boltzmann transport, 3 runs (12 atoms): from 5 s (14 bands, 90 irreducible k-points) to 8 s (16 bands, 504 irreducible k-points) on 4 vCPUs (AMD EPYC), summing to 18 s.", "Together these used 2.5 vCPU-hours."]}}